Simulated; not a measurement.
{"formula": "Cu2ZnSiTe4", "space_group": "I-42m", "property": "Seebeck coefficient against doping and temperature", "of": {"carriers": "electrons"}, "method": {"name": "Boltzmann equation at a constant relaxation time, on r²SCAN's bands with spin–orbit coupling and without rVV10", "program": "The DFT code and BoltzTraP2 26.3.1", "known_error": "In our tests on 18 doped crystals with gaps under 1 eV in r²SCAN, it missed 76 measured coefficients by 24 μV/K in the median, and nine in ten by under 100."}, "notes": ["BoltzTraP2 interpolated the bands from 183 k-points that symmetry leaves distinct, and misses further points near the edges by about 1 meV.", "The undoped values hang on the gap, and the coefficient above all on the assumption that electrons and holes have the same relaxation time. At 300 K they hold only for a perfect crystal, since a real one's defects can outnumber so few carriers.", "Each mass is that of one parabolic band with as many electrons and the same conductivity or Seebeck coefficient. Those are of the electrons alone, and count the undoped crystal's own among them.", "The values without an axis are for grains of all orientations side by side.", "While one sign of carrier conducts, the coefficient depends on how the relaxation time changes with energy, and not on its length. The second set of values has scattering in proportion to the density of states, which in doped crystals missed measurements by more, nearly always falling short, and sometimes had the wrong sign.", "Doping only moves the Fermi level in the static crystal's bands, which is crude at 10²¹ per cm³. Phonon drag and polarons are left out, and whether the crystal can be so doped or so heated isn't calculated.", "The remaining notes are on the crystal's structure and ground state.", "r²SCAN+rVV10 puts Cu's and Ag's filled d levels too high, so such a compound's gap is typically 0.6 to 1.1 eV too narrow, and can close.", "With spin–orbit coupling a gap in r²SCAN+rVV10 is usually too narrow, so it needn't be nearer the real one than the gap without."], "caution": "Some of these results are doubtful; see the notes after them.", "values": {"net_doping_per_cm3": [1e+18, 1e+19, 1e+20, 1e+21], "seebeck_coefficient_microvolt_per_K": {"300 K": [-370, -185, -63, null], "600 K": [-292, -275, -119, -57], "900 K": [-111, -246, -169, -78]}, "seebeck_coefficient_with_scattering_by_density_of_states_microvolt_per_K": {"300 K": [-314, -133, -25, null], "600 K": [-296, -209, -56, 37], "900 K": [-174, -211, -89, 28]}, "seebeck_coefficient_by_axis_microvolt_per_K": {"a": {"300 K": [-372, -186, -64, null], "600 K": [-307, -278, -122, -65], "900 K": [-135, -258, -175, -88]}, "c": {"300 K": [-364, -181, -61, null], "600 K": [-253, -269, -112, -22], "900 K": [-51, -213, -153, -37]}}, "conductivity_over_relaxation_time_1e18_per_ohm_m_s": {"300 K": [0.11, 1.1, 10, null], "600 K": [0.17, 1.1, 9.4, 50], "900 K": [0.79, 1.2, 8.4, 47]}, "conductivity_over_relaxation_time_by_axis_1e18_per_ohm_m_s": {"a": {"300 K": [0.12, 1.2, 11, null], "600 K": [0.19, 1.2, 10, 61], "900 K": [0.84, 1.4, 9.4, 57]}, "c": {"300 K": [0.097, 0.94, 7.9, null], "600 K": [0.15, 0.85, 7.3, 27], "900 K": [0.68, 1.0, 6.3, 25]}}, "undoped_seebeck_coefficient_microvolt_per_K": {"300 K": -186, "600 K": -116, "900 K": -82}, "undoped_seebeck_coefficient_with_scattering_by_density_of_states_microvolt_per_K": {"300 K": -256, "600 K": -210, "900 K": -160}, "undoped_seebeck_coefficient_by_axis_microvolt_per_K": {"a": {"300 K": -214, "600 K": -142, "900 K": -107}, "c": {"300 K": -121, "600 K": -52, "900 K": -20}}, "undoped_conductivity_over_relaxation_time_1e18_per_ohm_m_s": {"300 K": 0.0014, "600 K": 0.13, "900 K": 0.77}, "undoped_conductivity_over_relaxation_time_by_axis_1e18_per_ohm_m_s": {"a": {"300 K": 0.0014, "600 K": 0.13, "900 K": 0.82}, "c": {"300 K": 0.0012, "600 K": 0.11, "900 K": 0.67}}, "undoped_carriers_of_each_sign_per_cm3": {"300 K": 7400000000000000.0, "600 K": 7.7e+17, "900 K": 5.2e+18}, "fermi_level_above_the_conduction_band_bottom_eV": {"300 K": [-0.04, 0.03, 0.18, null], "600 K": [-0.13, -0.02, 0.16, 0.48], "900 K": [-0.15, -0.08, 0.12, 0.45]}, "conductivity_mass_in_electron_masses": {"300 K": [0.25, 0.25, 0.28, null], "600 K": [0.27, 0.27, 0.3, 0.57], "900 K": [0.3, 0.3, 0.34, 0.6]}, "seebeck_mass_in_electron_masses": {"300 K": [0.38, 0.39, 0.46, null], "600 K": [0.42, 0.43, 0.48, 0.96], "900 K": [0.48, 0.48, 0.53, 0.91]}, "highest_power_factor_over_relaxation_time_1e10_W_per_m_K2_s": {"300 K": 4.3, "600 K": 16, "900 K": 29}, "doping_at_that_power_factor_per_cm3": {"300 K": 4e+19, "600 K": 1e+21, "900 K": 1e+21}, "seebeck_coefficient_at_that_power_factor_microvolt_per_K": {"300 K": -102, "600 K": -57, "900 K": -78}, "with_a_coefficient_of_at_least_100_microvolt_per_K": {"highest_power_factor_over_relaxation_time_1e10_W_per_m_K2_s": {"600 K": 13, "900 K": 27}, "doping_at_that_power_factor_per_cm3": {"600 K": 1e+20, "900 K": 4e+20}, "seebeck_coefficient_at_that_power_factor_microvolt_per_K": {"600 K": -119, "900 K": -100}}, "gap_of_these_bands_eV": 0.35}, "structure": {"cell": {"a": 5.948, "c": 11.838}, "sites": [["Cu", "4d", 0, 0.5, 0.25], ["Zn", "2a", 0, 0, 0], ["Si", "2b", 0, 0, 0.5], ["Te", "8i", 0.2423, 0.2423, 0.3703]], "relaxed_in": "r²SCAN+rVV10", "starting_structure": "a calculated one from the Materials Project"}, "ground_state": {"method": "r²SCAN+rVV10", "program": "dft", "energy_above_hull_meV_per_atom": 9, "magnetic_order": "none"}, "notes_on_the_results": {"notes": ["The undoped crystal's own electrons and holes change the coefficient by 10 μV/K or more up to 10¹⁸ per cm³ at 600 K and up to 10¹⁹ at 900 K, and the second set's often at heavier doping and lower temperature too. Those values hang on the gap, and on giving electrons and holes the same relaxation time. r²SCAN usually makes a gap too narrow. HSE06 gives these bands a gap of 0.84 eV.", "The bands have a gap of 0.35 eV, against a gap of 0.51 eV without spin–orbit coupling.", "Within 0.3 eV of their bottom, the conduction bands have minima at the zone-boundary point k = (0.5, 0.5, 0) (2 valleys) and at Γ (one valley, 0.10 eV higher). Here k is in the reciprocal axes of the conventional cell. Valleys with a barrier of under 15 meV between them count as one.", "A null Seebeck coefficient at one doping is where the Fermi level would lie over 0.5 eV beyond the gap, which wasn't calculated.", "The highest power factor is sought among the dopings of 10¹⁷ to 10²¹ per cm³ that give the coefficient the carriers' own sign, and leave the Fermi level within 0.5 eV of the gap. At 600 and 900 K it is still rising at one of those limits. At 600 and 900 K its coefficient is under 100 μV/K in size, so the carriers' own conduction of heat would leave a poor thermoelectric."]}, "run_times": {"this_property": ["r²SCAN single point, 2 runs (8 atoms): 9 s (75 k-points) and 12 s (200 k-points) on 4 vCPUs.", "r²SCAN single point with band energies, 2 runs (8 atoms, 147 k-points): 12 s (bands at 7 k-points) and 35 s (bands at 70 k-points) on 4 vCPUs.", "r²SCAN+SOC single point with band energies, 4 runs (8 atoms, 5×5×5 k-mesh): from 33 s (bands at 27 k-points) to 67 s (bands at 18 k-points) on 16 vCPUs, summing to 3.8 min.", "BoltzTraP2, band interpolation and Boltzmann transport (8 atoms, 12 bands, 183 irreducible k-points): 9 s on 4 vCPUs (AMD EPYC).", "BoltzTraP2, band interpolation and search for valleys (8 atoms, 12 bands, 183 irreducible k-points): 8 s on 4 vCPUs (AMD EPYC).", "Together these used 67 vCPU-minutes."]}}